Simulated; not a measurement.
{"formula": "Ce2CoIn8", "space_group": "P4/mmm", "property": "Bader charges", "method": {"name": "r²SCAN, with Bader's analysis of the density", "program": "our DFT code", "known_error": "In our tests on over 100 crystals, our DFT code's and VASP's mean charges of an element differed by 0.01 e in the median, and by about 0.3 e at most, in perchlorates, where our DFT code's match a calculation with all the electrons."}, "notes": ["Sites are numbered by element in the order of the structure's list, and are given only where an element's atoms differ by 0.05 e or more.", "A Bader charge is not an oxidation state: in a salt it's usually smaller, and in an alloy it also counts how the atoms share the space.", "Our own script averages the atoms' charges, and gives any maximum of the density on a bond between two like atoms of a non-metal or metalloid to those atoms.", "Electrons between the atoms, as in an electride, count as an atom's unless the density has a maximum there.", "The remaining notes are on the crystal's structure and ground state.", "r²SCAN leaves the 4f electron of trivalent Ce at the Fermi level, which can make an insulator a metal. A partly filled 4f shell has several states in r²SCAN, and a calculation can end in one that is up to 0.1 eV per atom above the lowest.", "r²SCAN can give a metal moments that are too large, or that the real one lacks, and can choose the wrong order."], "structure": {"cell": {"a": 4.657, "c": 12.237}, "sites": [["Ce", "2g", 0, 0, 0.3044], ["Co", "1a", 0, 0, 0], ["In", "2e", 0, 0.5, 0.5], ["In", "2h", 0.5, 0.5, 0.3064], ["In", "4i", 0, 0.5, 0.1174]], "relaxed_in": "r²SCAN", "starting_structure": "a measured one from the Crystallography Open Database"}, "values": {"mean_charges_e": {"Ce": 1.2, "Co": -0.43, "In": -0.25}, "charges_of_unlike_sites_e": {"In1": -0.37, "In2": -0.42, "In3": -0.1}, "mean_basin_volumes_Å3": {"Ce": 22.3, "Co": 16.4, "In": 25.6}}, "ground_state": {"method": "r²SCAN", "program": "our DFT code", "energy_above_hull_meV_per_atom": 0, "magnetic_order": "antiferromagnetic"}, "run_times": {"this_property": ["Our DFT code, r²SCAN single point with Bader charges (22 atoms, 192 k-points, spin-polarised): 83 s on 16 vCPUs (AMD EPYC)."]}}